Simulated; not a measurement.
{"material": "amorphous Ho₀.₇Tb₀.₃O₁.₅ on GaN", "family": "amorphous insulators on GaN and silicon carbide", "design": {"channel": "GaN", "host": "Ho", "guest": "Tb", "share": 0.3, "nitrogen": 0}, "what": "band alignment of amorphous Ho₀.₇Tb₀.₃O₁.₅ on GaN(0001)", "method": "The line-up is the mean of 10 stacks in r²SCAN, and the insulator's edges are the median of 6 vibrating cells in dielectric-dependent PBE0. All were quenched with the learned potential PET-MAD. The channel's edges are HSE06's, with spin–orbit coupling. The code is our DFT code, but for the channel's lattice and spin–orbit shift and the permittivity, which are VASP's. The interfaces are abrupt, with no interlayer. A stack has a gap if r²SCAN gives it over 0.3 eV at its one k-point. The others are averaged in, and the barriers are unsound if they are the majority. The optical permittivity is from r²SCAN in VASP.", "check_against_measurements": {"summary": "Barriers for holes were compared with 18 photoemission values from three groups, mostly of simple oxides on GaN. A change of insulator within one group's values was 0.63 eV off, against 1.03 eV for predicting no change, but among the metal oxides alone it was hardly better than predicting no change. Barriers for electrons failed the same check (1.6 eV off, no better than no change), and oxynitrides, the interface's own dipole and the other properties are unchecked.", "properties": {"barrier for holes": {"bar": "missed, with an error in a change of 0.63 eV, where 0.5 was allowed and predicting no change gives 1.03", "least_change_taken_as_resolved": "0.65 eV"}}, "failed": {"barrier for electrons": "an error in a change of 1.63 eV, against a bar of 0.50 and 1.60 for predicting no change"}}, "known_limit": "Against 12 measured cases on GaN and SiC, ten of this method's conduction edges were within about 0.8 eV, as often high as low. MgO's was about 3 eV too low, and that of an oxide of Al and Ti 1.5 eV too high. So a change in the barrier for electrons between insulators was no better than predicting none. Where our DFT code holds a lanthanide's 4f shell in the core, it uses pslibrary's PAW files with an added f projector. That projector was set by agreement with VASP, so a repeat in VASP isn't wholly independent.", "caveats": ["The learned potential treated Ho as Y. DFT has Ho with its 4f shell in the core, so the edges leave out any 4f levels.", "The learned potential treated Tb as Y. DFT has Tb with its 4f shell in the core, so the edges leave out any 4f levels.", "By our own rule, a cell is partly crystallised if its cations' strongest Bragg peak is over half a perfect crystal's. Glassy ones have 0.15 to 0.4 of it, and some lie between.", "The hybrid's gaps of these glasses can miss those of real films by about 2 eV either way. Silica's is 9.9 eV against a measured 8.9 (Afanas'ev and Stesmans, 2000), and MgO's barriers on GaN are 2.3 eV for holes and 0.1 for electrons, against a measured 1.2 and 2.8 (Supardan and colleagues, 2019)."], "percent_of_stacks_with_a_gap": 100.0, "channel_gap_ev": 3.154, "values": {"electron_barrier_ev": 1.459, "hole_barrier_ev": 1.021, "insulator_gap_ev": 5.635, "density_g_cm3": 8.391, "optical_permittivity": 3.852}, "standard_errors_of_sampling": {"electron_barrier_ev": 0.143, "hole_barrier_ev": 0.118, "insulator_gap_ev": 0.094, "density_g_cm3": 0.066, "optical_permittivity": 0.031}, "partly_crystallised_but_counted_with_the_rest": {"stacks": "1 of 10", "cells_of_the_glass": "3 of 6"}, "definitions": "The barrier for holes is the channel's valence edge less the insulator's, and that for electrons is the insulator's conduction edge less the channel's. By our own rule, the glass's valence edge passes over one filled level for every 20 anions, which in oxides usually puts it 0.2 to 0.7 eV under the highest, and with nitrogen can put it further. Its conduction edge passes over up to as many empty levels that are spread over fewer than ten atoms.", "run_times": ["r²SCAN and HSE06 on the channel's crystal in our DFT code (4 atoms): 11 s on 16 vCPUs (Intel Xeon).", "melt, quench and vibrations of the glass with PET-MAD, 6 runs (100 atoms): 1,574 to 2,303 s each on 4 vCPUs (AMD EPYC).", "r²SCAN relaxation of the glass in our DFT code, 6 runs (100 atoms): 156 to 821 s each on 16 vCPUs (Intel Xeon).", "levels of the glass in our DFT code, once with HSE06 and twice with dielectric-dependent PBE0, 6 runs (100 atoms): 279 to 412 s each on 16 vCPUs (Intel Xeon).", "melt and quench of the insulator on the channel with PET-MAD, 10 runs (277 atoms): 1,018 to 1,668 s each on 16 vCPUs (AMD EPYC, Intel Xeon).", "r²SCAN relaxation of the stack in our DFT code, 10 runs (367 atoms): 506 to 713 s each on 16 vCPUs (Intel Xeon)."]}